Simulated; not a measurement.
{"formula": "V3Cr4Mn", "space_group": "P4/mmm", "property": "relaxed structure and formation energy", "method": {"name": "r²SCAN", "program": "dft", "known_error": "On magnetic metals in our tests, it missed measured formation enthalpies by 0.08 eV per atom and volumes by 2% on average. Its competing phases and elements may have used any of our builds. Put on one zero, their energies agreed within 0.13 meV per atom in nine of ten, but about one magnetic run in fifty ended in another state."}, "notes": ["A learned potential took the relaxation's first steps, and DFT finished it. No distortion of lower symmetry was looked for, except any that an order of spins or orbitals brings, so the crystal may be unstable against one.", "The hull is built from a list of measured and predicted phases of these elements, in the same method. Most of those were relaxed by a learned potential and then loosely by DFT, which in a few left the potential's cell as it was.", "In our tests the cohesive energies of 22 transition metals missed by 0.4 eV per atom on average, and a compound carries its elements' errors in proportion.", "The states at the Fermi level are averaged over about 0.1 eV.", "A label such as V1 counts that element's sites, in the structure's order.", "The formation energy is relative to bcc V, antiferromagnetic bcc Cr and antiferromagnetic δ-Mn (lower in r²SCAN than its usual form).", "Our list of phases has no other structure of this formula, so none was compared.", "r²SCAN puts the magnetic metals Cr, Fe and Co too low in energy beside many of their compounds, so one that has been made can seem unstable, most of all where that element is among its competing phases. In our tests, the formation energies of CoSb, Co₂P, Zr₂Co, HfCo₂, FeGe, FeSi and Cr₃Si lay about 0.1 to 0.2 eV per atom above measured ones, but those of Pt's alloys with Cr or Fe (CrPt₃, FePt, FePt₃ and Fe₃Pt) lay about as far below.", "r²SCAN can give a metal moments that are too large, or that the real one lacks, and can choose the wrong order."], "structure": {"cell": {"a": 2.96, "c": 11.823}, "sites": [["V", "1a", 0, 0, 0], ["V", "2g", 0, 0, 0.2469], ["Cr", "2h", 0.5, 0.5, 0.1252], ["Cr", "2h", 0.5, 0.5, 0.3736], ["Mn", "1b", 0, 0, 0.5]], "relaxed_in": "r²SCAN", "before_relaxation": {"source": "a calculated one from the Alexandria database", "space_group": "P4/mmm", "cell": {"a": 2.882, "c": 11.631}, "sites": [["V", "1a", 0, 0, 0], ["V", "2g", 0, 0, 0.2522], ["Cr", "2h", 0.5, 0.5, 0.1279], ["Cr", "2h", 0.5, 0.5, 0.3801], ["Mn", "1b", 0, 0, 0.5]]}}, "values": {"formation_energy_eV_per_atom": -0.012, "energy_above_hull_meV_per_atom": 49, "cohesive_energy_eV_per_atom": 3.91, "band_gap_eV": 0.0, "states_at_fermi_level_per_eV_per_atom": 0.66, "unenhanced_sommerfeld_coefficient_mJ_per_K2_per_mol_of_atoms": 1.55, "density_g_per_cm3": 6.66, "volume_Å3_per_atom": 12.95, "magnetic_order": "ferrimagnetic", "kind_of_order_is_decided_in_this_method": true, "net_moment_μB_per_formula_unit": 1.31, "dimensions_of_bonding": 3, "is_polar": false, "nearest_neighbours_Å": {"V–Cr": 2.54, "Cr–Mn": 2.57}, "neighbours": {"V1": "8 Cr at 2.56 Å and 6 V (2 at 2.92 and 4 at 2.96 Å)", "V2": "8 Cr (4 at 2.54 and 4 at 2.57 Å), 5 V (1 at 2.92 and 4 at 2.96 Å) and 1 Mn at 2.99 Å", "Cr1": "8 V (4 at 2.54 and 4 at 2.56 Å) and 6 Cr (1 at 2.94 and 5 at 2.96 Å)", "Cr2": "4 Mn at 2.57 Å, 4 V at 2.57 Å and 6 Cr (1 at 2.94, 4 at 2.96 and 1 at 2.99 Å)", "Mn": "8 Cr at 2.57 Å, 4 Mn at 2.96 Å and 2 V at 2.99 Å"}, "lowest_mixture_of_other_formulas": [{"formula": "V2CrMn", "space_group": "Fm-3m", "share_of_atoms": 0.5, "formation_energy_eV_per_atom": -0.12, "structure_is_from": "the Materials Project"}, {"formula": "Cr", "share_of_atoms": 0.375}, {"formula": "V", "share_of_atoms": 0.125}], "energy_above_that_mixture_meV_per_atom": 49}, "run_times": {"relaxation_and_ground_state": ["The learned potential PET-OMat, first guess at the structure, which DFT may not use (8 atoms): 9 s on 4 vCPUs (AMD EPYC).", "r²SCAN single point, 7 runs (spin-polarised): from 36 s (8 atoms, 256 k-points, light settings) to 4.2 min (16 atoms, 144 k-points, light settings) on 4 vCPUs, summing to 19 min.", "r²SCAN single point (16 atoms, 144 k-points, spin-polarised, light settings): 32 s on 16 vCPUs (AMD EPYC).", "r²SCAN relaxation, 5 runs (spin-polarised): from 17 s (8 atoms, 392 k-points, 6 steps) to 60 s (16 atoms, 462 k-points, 4 steps) on 16 vCPUs (AMD EPYC), summing to 2.6 min.", "r²SCAN single point, 56 runs (spin-polarised): from 10 s (8 atoms, 256 k-points, light settings) to 1.8 min (8 atoms, 288 k-points, light settings) on 4 vCPUs, summing to 33 min.", "r²SCAN single point, 2 runs (16 atoms, spin-polarised): 11 s (128 k-points, light settings) and 20 s (576 k-points) on 16 vCPUs (AMD EPYC).", "r²SCAN relaxation, with its SCF unconverged (16 atoms, 200 k-points, spin-polarised, 5 steps): 12 min on 16 vCPUs (AMD EPYC).", "r²SCAN relaxation (16 atoms, 200 k-points, spin-polarised, 12 steps): 44 min on 16 vCPUs (AMD EPYC).", "r²SCAN single point with band energies (8 atoms, 1,152 k-points, bands at 207 k-points, spin-polarised): 19 s on 16 vCPUs (AMD EPYC).", "Together these used 19 vCPU-hours."]}}